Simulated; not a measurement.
{"formula": "Co2Ti3V(PO4)6", "space_group": "P1", "property": "Bader charges", "method": {"name": "r²SCAN+U (U = 2.3 eV on Co, 1.4 eV on Ti and 1 eV on V), with Bader's analysis of the density", "program": "our DFT code", "known_error": "In our tests on over 100 crystals, our DFT code's and VASP's mean charges of an element differed by 0.01 e in the median, and by about 0.3 e at most, in perchlorates, where our DFT code's match a calculation with all the electrons."}, "notes": ["Sites are numbered by element in the order of the structure's list, and are given only where an element's atoms differ by 0.05 e or more.", "A Bader charge is not an oxidation state: in a salt it's usually smaller, and in an alloy it also counts how the atoms share the space.", "Our own script averages the atoms' charges, and gives any maximum of the density on a bond between two like atoms of a non-metal or metalloid to those atoms.", "The remaining notes are on the crystal's structure and ground state.", "In our tests on oxides, the gap in r²SCAN with a U missed measured ones by 0.5 eV on average, and was about as often too wide as too narrow.", "r²SCAN+U can choose the wrong magnetic order, or give one to a crystal that really has none.", "With a U, an order of the d orbitals can distort a crystal far more than it really does."], "caution": "The crystal's structure or ground state is in some doubt; see the notes after the results.", "structure": {"cell": {"a": 8.436, "b": 8.448, "c": 8.477, "alpha": 60.92, "beta": 61.1, "gamma": 61.12}, "sites": [["Co", "1a", 0, 0, 0], ["Co", "1a", 0.4959, 0.4966, 0.4921], ["Ti", "1a", 0.1346, 0.1345, 0.1337], ["Ti", "1a", 0.3496, 0.3505, 0.3478], ["Ti", "1a", 0.8521, 0.853, 0.8514], ["V", "1a", 0.6376, 0.634, 0.6343], ["P", "1a", 0.0391, 0.4568, 0.7364], ["P", "1a", 0.2419, 0.9492, 0.5379], ["P", "1a", 0.4556, 0.7385, 0.0371], ["P", "1a", 0.5393, 0.2421, 0.9489], ["P", "1a", 0.7373, 0.0386, 0.4554], ["P", "1a", 0.9488, 0.5383, 0.2396], ["O", "1a", 0.0552, 0.2617, 0.8965], ["O", "1a", 0.0833, 0.938, 0.7346], ["O", "1a", 0.1126, 0.4906, 0.3064], ["O", "1a", 0.1707, 0.9939, 0.3835], ["O", "1a", 0.236, 0.4447, 0.5761], ["O", "1a", 0.2601, 0.8984, 0.0561], ["O", "1a", 0.3084, 0.1129, 0.4909], ["O", "1a", 0.3847, 0.1716, 0.9913], ["O", "1a", 0.4027, 0.7545, 0.5514], ["O", "1a", 0.4421, 0.5775, 0.2344], ["O", "1a", 0.492, 0.3071, 0.1127], ["O", "1a", 0.4973, 0.6717, 0.883], ["O", "1a", 0.5533, 0.4037, 0.7547], ["O", "1a", 0.5777, 0.2364, 0.4414], ["O", "1a", 0.6172, 0.8048, 0.9958], ["O", "1a", 0.6697, 0.8836, 0.4957], ["O", "1a", 0.7368, 0.0838, 0.9369], ["O", "1a", 0.7545, 0.5505, 0.3996], ["O", "1a", 0.8033, 0.9954, 0.617], ["O", "1a", 0.8854, 0.4982, 0.6661], ["O", "1a", 0.8976, 0.0558, 0.261], ["O", "1a", 0.9384, 0.7362, 0.0815], ["O", "1a", 0.9935, 0.3848, 0.1673], ["O", "1a", 0.995, 0.6185, 0.8026]], "relaxed_in": "r²SCAN+U (U = 2.3 eV on Co, 1.4 eV on Ti and 1 eV on V)", "starting_structure": "a calculated one from the Materials Project"}, "values": {"mean_charges_e": {"Co": 1.45, "Ti": 2.41, "V": 2.08, "P": 3.91, "O": -1.49}, "charges_of_unlike_sites_e": {"Co1": 1.38, "Co2": 1.52, "Ti1": 2.27, "Ti2": 2.47, "Ti3": 2.48, "O1": -1.51, "O2": -1.49, "O3": -1.43, "O4": -1.51, "O5": -1.49, "O6": -1.51, "O7": -1.43, "O8": -1.51, "O9": -1.5, "O10": -1.49, "O11": -1.43, "O12": -1.52, "O13": -1.5, "O14": -1.49, "O15": -1.44, "O16": -1.5, "O17": -1.49, "O18": -1.51, "O19": -1.44, "O20": -1.5, "O21": -1.51, "O22": -1.49, "O23": -1.51, "O24": -1.44}, "mean_basin_volumes_Å3": {"Co": 11.1, "Ti": 7.0, "V": 7.7, "P": 2.8, "O": 15.2}}, "ground_state": {"method": "r²SCAN+U", "program": "our DFT code", "energy_above_hull_meV_per_atom": 16, "magnetic_order": "ferrimagnetic", "kind_of_order_is_decided_in_this_method": false}, "notes_on_the_results": {"notes": ["The remaining notes are on the crystal's structure and ground state.", "The crystal's structure is within 0.1 Å of space group R3.", "The crystal's relaxation began in space group R3 with 36 atoms in the primitive cell, and didn't keep that symmetry.", "The lowest calculated mixture of competing phases rests on the fitted energy of Co, with which that metal's compounds are usually off by 0.1 eV for each of its atoms, and seldom by over 0.3. Alloys and other metal-rich compounds of Co are left out in r²SCAN+U, and one of them might lower the mixture.", "The magnetic order is undecided, since the lowest states are too close to rank with confidence."]}, "run_times": {"this_property": ["Our DFT code, r²SCAN+U single point with Bader charges (36 atoms, 108 k-points, spin-polarised): 3.7 min on 16 vCPUs (AMD EPYC)."]}}